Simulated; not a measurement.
{"formula": "Rb2MgGeTe4", "space_group": "I-42m", "property": "relaxed structure and formation energy", "method": {"name": "r²SCAN+rVV10", "program": "dft"}, "notes": ["A learned potential took the relaxation's first steps, and DFT finished it. No distortion of lower symmetry was looked for, except any that an order of spins or orbitals brings, so the crystal may be unstable against one.", "The values with spin–orbit coupling rest on a further run, with no atom moved. All the others leave it out.", "The hull is built from a list of measured and predicted phases of these elements, in the same method. Most of those were relaxed by a learned potential and then loosely by DFT, which in a few left the potential's cell as it was.", "The formation energy is relative to bcc Rb, hcp Mg, diamond Ge and trigonal Te.", "Our list of phases has no other structure of this formula, so none was compared.", "Without spin–orbit coupling, a narrow gap in r²SCAN+rVV10 of a compound of Sb, Te, Hg or Tl can be too wide as well as too narrow.", "With spin–orbit coupling a gap in r²SCAN+rVV10 is usually too narrow, so it needn't be nearer the real one than the gap without."], "structure": {"cell": {"a": 8.783, "c": 7.182}, "sites": [["Rb", "4c", 0, 0.5, 0], ["Mg", "2a", 0, 0, 0], ["Ge", "2b", 0, 0, 0.5], ["Te", "8i", 0.1643, 0.1643, 0.2723]], "relaxed_in": "r²SCAN+rVV10", "before_relaxation": {"source": "a calculated one, made by putting other elements into a structure from the Materials Project or the Crystallography Open Database and relaxing it with the learned potential PET-OMat", "space_group": "I-42m", "cell": {"a": 8.999, "c": 7.317}, "sites": [["Rb", "4c", 0, 0.5, 0], ["Mg", "2a", 0, 0, 0], ["Ge", "2b", 0, 0, 0.5], ["Te", "8i", 0.1613, 0.1613, 0.272]]}}, "values": {"formation_energy_eV_per_atom": -0.862, "energy_above_hull_meV_per_atom": 0, "cohesive_energy_eV_per_atom": 3.06, "band_gap_eV": 1.07, "gap_is_direct": false, "least_direct_gap_eV": 1.18, "density_g_per_cm3": 4.67, "volume_Å3_per_atom": 34.62, "magnetic_order": "none", "formation_energy_with_spin_orbit_eV_per_atom": -0.858, "band_gap_with_spin_orbit_eV": 0.85, "least_direct_gap_with_spin_orbit_eV": 1.17, "dimensions_of_bonding": 3, "is_polar": false, "nearest_neighbours_Å": {"Ge–Te": 2.61, "Mg–Te": 2.83, "Rb–Rb": 3.59}, "neighbours": {"Rb": "2 Rb at 3.59 Å and 8 Te (4 at 3.67 and 4 at 3.82 Å)", "Mg": "4 Te at 2.83 Å [MgTe₄ tetrahedron, angles 92 to 119°]", "Ge": "4 Te at 2.61 Å [GeTe₄ tetrahedron, angles 103 to 113°]", "Te": "1 Ge at 2.61 Å, 1 Mg at 2.83 Å and 4 Rb (2 at 3.67 and 2 at 3.82 Å)"}, "shortest_distances_of_other_pairs_Å": {"Mg–Ge": 3.59}, "lowest_mixture_of_other_formulas": [{"formula": "Rb2GeTe4", "space_group": "P2_1/c", "share_of_atoms": 0.408, "formation_energy_eV_per_atom": -0.678, "structure_is_by_analogy": true}, {"formula": "Rb2Mg3Te4", "space_group": "Ibam", "share_of_atoms": 0.375, "formation_energy_eV_per_atom": -1.181, "structure_is_by_analogy": true}, {"formula": "Rb3GeTe3", "space_group": "C2/c", "share_of_atoms": 0.117, "formation_energy_eV_per_atom": -0.963, "structure_is_by_analogy": true}, {"formula": "GeTe", "space_group": "R-3m", "share_of_atoms": 0.1, "formation_energy_eV_per_atom": -0.069, "structure_is_from": "Alexandria"}], "energy_above_that_mixture_meV_per_atom": -23}, "notes_on_the_results": {"notes": ["Through its 4 Te, Mg shares edges with 2 Ge. Through its 4 Te, Ge shares edges with 2 Mg. That count leaves out Rb.", "The relaxed crystal is itself among the listed phases, one from Alexandria.", "No moments survive from a start with parallel spins.", "The band gap is indirect, from a point near k = (0.17, 0.17, 0) to the zone-boundary point k = (1, 0, 0). The least direct gap lies at the zone-boundary point k = (1, 0, 0). Here k is in the reciprocal axes of the conventional cell."], "on_the_method": {"known_error": "On compounds with a large volume per atom in our tests, it missed measured formation enthalpies by 0.06 eV per atom and volumes by 1.7% on average. Its competing phases and elements may have used any of our builds. Put on one zero, their energies agreed within 0.13 meV per atom in nine of ten, but about one magnetic run in fifty ended in another state."}}, "run_times": {"relaxation_and_ground_state": ["r²SCAN+rVV10 single point, 3 runs (8 atoms): from 4 s (3×3×3 k-mesh) to 50 s (32 k-points, spin-polarised) on 4 vCPUs, summing to 68 s.", "r²SCAN+rVV10 relaxation (8 atoms, 32 k-points, 6 steps): 16 s on 4 vCPUs (Intel Xeon 6975P-C).", "r²SCAN+rVV10 single point with band energies, 2 runs (8 atoms, 32 k-points): 11 s (bands at 36 k-points) and 14 s (bands at 12 k-points) on 4 vCPUs.", "r²SCAN+rVV10+SOC single point with band energies, 2 runs (8 atoms, 3×3×3 k-mesh): 16 s (bands at 9 k-points) and 20 s (with a search for the band edges over many further k-points) on 4 vCPUs.", "Together these used 9.7 vCPU-minutes."]}}